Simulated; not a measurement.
{"formula": "Cs4IrO4", "space_group": "C2/m", "property": "effective masses", "method": {"name": "r²SCAN without spin–orbit coupling or phonons, as the bare bands' conductivity masses, averaged over each edge's carriers at 300 K", "program": "Our DFT code and BoltzTraP2 26.3.1", "known_error": "We have no test on magnets or on bands as narrow as its electrons' and holes', whose masses depend strongly on the functional, and whose real carriers often hop as small polarons."}, "notes": ["A carrier's mass is the harmonic mean over directions.", "The distance to the next band is the least at one k-point, among the states within 0.1 eV of the edge.", "Spin–orbit coupling on its heavy atoms can change the masses markedly.", "The moments are held in their order, which a real crystal may have lost at 300 K. Another order, even of nearly the same energy, can halve or double a heavy mass.", "Values are capped at 50 mₑ. A heavier mass is only rough, and the interpolation's noise can make it far too light.", "The remaining notes are on the crystal's structure and ground state.", "The magnetic orders were compared without spin–orbit coupling, which is strong on Ir, and can change which is lowest.", "r²SCAN can choose the wrong magnetic order, or give one to a crystal that really has none."], "caution": "Some of these results are doubtful; see the notes after them.", "values": {"electron_mass_mₑ": 5.0, "electron_masses_by_direction_mₑ": {"along b": 2.4, "along c": 5.9, "normal to the bc plane": "over 50"}, "electron_density_of_states_mass_mₑ": 6.5, "effective_density_of_conduction_states_at_300_K_per_cm3": 4.2e+20, "distance_to_the_next_conduction_band_of_its_spin_eV": 0.0, "hole_mass_mₑ": "over 50", "hole_masses_by_direction_mₑ": {"at 5° from c": 40, "at 5° from the normal to the bc plane": "over 50", "along b": "over 50"}, "hole_density_of_states_mass_mₑ": 17, "effective_density_of_valence_states_at_300_K_per_cm3": 1.8e+21, "distance_to_the_next_valence_band_of_its_spin_eV": 0.53}, "structure": {"cell": {"a": 10.432, "b": 6.727, "c": 6.739, "beta": 109.06}, "sites": [["Cs", "4i", 0.1907, 0, 0.5872], ["Cs", "4i", 0.3843, 0, 0.1559], ["Ir", "2a", 0, 0, 0], ["O", "8j", 0.108, 0.2014, 0.1797]], "relaxed_in": "r²SCAN", "starting_structure": "a calculated one from the Materials Project"}, "ground_state": {"method": "r²SCAN", "program": "our DFT code", "energy_above_hull_meV_per_atom": 0, "magnetic_order": "antiferromagnetic"}, "notes_on_the_results": {"notes": ["Electrons: 2.38 mₑ along b, 5.91 along c and 160 normal to the bc plane, with a harmonic mean of 5.04. Their density-of-states mass, with all bands and valleys, is 6.52 mₑ. At the edge's own wavevector, the next band of its spin lies 0.17 eV higher. Among the states within 0.1 eV of the edge, that vertical distance falls to zero.", "Holes: 40.5 mₑ at 5° from c, 62 at 5° from the normal to the bc plane and 93 along b, with a harmonic mean of 58. Their density-of-states mass, with all bands and valleys, is 17.0 mₑ. At the edge's own wavevector, the next band of its spin lies 0.66 eV lower. Among the states within 0.1 eV of the edge, that vertical distance falls to about 0.53 eV.", "The gap of these bands, 0.98 eV, is well under HSE06's, 2.26, so their edges may be other states than the real ones, or have other shapes.", "The magnetic cell is twice as large as the crystal's primitive cell. That folds the bands, so the next band can be the same one, brought from another wavevector.", "The remaining notes are on the crystal's structure and ground state.", "An estimate puts this formula's other structure higher. It rests on a stored DFT result in VASP's r²SCAN, shifted by a fit to the scale of our DFT code's r²SCAN. Only the shift depends on a structure that a learned potential relaxed.", "Without a U, the gap in r²SCAN of a compound with moments on an open d shell can be several times too narrow."]}, "run_times": {"this_property": ["Our DFT code, r²SCAN single point with band energies, 5 runs (18 atoms, 90 k-points, spin-polarised): from 25 s (bands at 40 k-points) to 60 s (bands at 320 k-points) on 16 vCPUs (AMD EPYC), summing to 3.8 min.", "BoltzTraP2, band interpolation and Boltzmann transport (18 atoms, 6 bands, 340 irreducible k-points): 5 s on 4 vCPUs (Intel Xeon).", "Together these used 62 vCPU-minutes."]}}